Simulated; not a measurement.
{"formula": "Na2CrH2F8", "space_group": "C2/m", "property": "infrared spectrum", "method": {"name": "r²SCAN+U (U = 1 eV on Cr), from the harmonic vibrations at Γ and the Born charges, with those charges from Berry phases, and with the electronic permittivity in HSE06", "program": "dft", "known_error": "In our tests of r²SCAN on 200 measured infrared and Raman lines of 41 crystals, half of the frequencies were within 1.6% and nine in ten within 7%, soft ones worst, but no intensity was compared with a measurement; none of those tests was on a magnet."}, "notes": ["In our tests HSE06's electronic permittivity was 5% below the measured one in MnO, and 7 to 25% below PBEsol+U's in four oxides.", "By symmetry, the optical modes are 10Ag + 8Bg, seen in Raman spectra alone; and 7Au + 11Bu, seen in infrared spectra alone.", "Only a few kinds of bond are examined in naming a mode's motion, so it may also stretch others.", "The lines are at their harmonic, transverse frequencies. Stability away from Γ wasn't calculated. Intensities are areas, averaged over directions and for a mole of the formula as it's written. A relative one has the largest as 100, and is null where symmetry forbids the line. Brackets give the direction of the field that is absorbed. Only the main shares of the kinetic energy are given.", "The remaining notes are on the crystal's structure and ground state.", "In our tests on five chlorides and bromides, the gap in r²SCAN with a U was up to 1.5 eV too narrow. We have tested no fluoride, whose gap may be several eV too narrow.", "r²SCAN+U can choose the wrong magnetic order, or give one to a crystal that really has none."], "caution": "Some of these results are doubtful; see the notes after them.", "structure": {"cell": {"a": 7.347, "b": 7.891, "c": 5.361, "beta": 115.1}, "sites": [["Na", "4g", 0, 0.2622, 0], ["Cr", "2c", 0, 0, 0.5], ["H", "4i", 0.3446, 0, 0.2768], ["F", "4i", 0.142, 0, 0.2784], ["F", "4i", 0.4577, 0, 0.2298], ["F", "8j", 0.1606, 0.1618, 0.7236]], "relaxed_in": "r²SCAN+U (U = 1 eV on Cr)", "starting_structure": "a calculated one from the Materials Project"}, "values": {"infrared_active_lines": 18, "strongest_line_cm-1": 3179, "its_intensity_km_per_mol": 4977, "total_intensity_km_per_mol": 8779, "highest_polar_longitudinal_frequency_cm-1": 3310, "lines": [{"frequency_cm-1": 82, "symmetry": "Bg", "relative_intensity": null, "raman_active": true, "kinetic_energy": "F 96%"}, {"frequency_cm-1": 109, "symmetry": "Bg", "relative_intensity": null, "raman_active": true, "kinetic_energy": "F 86%"}, {"frequency_cm-1": 128, "symmetry": "Bu (⊥ b)", "relative_intensity": 0, "raman_active": false, "kinetic_energy": "F 90%", "motion": "shifts HF groups"}, {"frequency_cm-1": 132, "symmetry": "Au (∥ b)", "relative_intensity": 1, "raman_active": false, "kinetic_energy": "F 56%, Na 34%"}, {"frequency_cm-1": 135, "symmetry": "Ag", "relative_intensity": null, "raman_active": true, "kinetic_energy": "F 99%"}, {"frequency_cm-1": 142, "symmetry": "Bg", "relative_intensity": null, "raman_active": true, "kinetic_energy": "Na 53%, F 47%"}, {"frequency_cm-1": 159, "symmetry": "Bu (⊥ b)", "relative_intensity": 4, "raman_active": false, "kinetic_energy": "Na 77%, F 20%"}, {"frequency_cm-1": 166, "symmetry": "Ag", "relative_intensity": null, "raman_active": true, "kinetic_energy": "Na 87%"}, {"frequency_cm-1": 170, "symmetry": "Bg", "relative_intensity": null, "raman_active": true, "kinetic_energy": "Na 64%, F 34%"}, {"frequency_cm-1": 186, "symmetry": "Ag", "relative_intensity": null, "raman_active": true, "kinetic_energy": "F 98%", "motion": "shifts HF groups"}, {"frequency_cm-1": 191, "symmetry": "Bu (⊥ b)", "relative_intensity": 3, "raman_active": false, "kinetic_energy": "Na 56%, F 39%"}, {"frequency_cm-1": 193, "symmetry": "Au (∥ b)", "relative_intensity": 2, "raman_active": false, "kinetic_energy": "F 77%, Na 23%"}, {"frequency_cm-1": 200, "symmetry": "Bu (⊥ b)", "relative_intensity": 1, "raman_active": false, "kinetic_energy": "F 80%"}, {"frequency_cm-1": 216, "symmetry": "Bg", "relative_intensity": null, "raman_active": true, "kinetic_energy": "Na 64%, F 36%"}, {"frequency_cm-1": 226, "symmetry": "Au (∥ b)", "relative_intensity": 0, "raman_active": false, "kinetic_energy": "F 86%"}, {"frequency_cm-1": 228, "symmetry": "Au (∥ b)", "relative_intensity": 0, "raman_active": false, "kinetic_energy": "F 84%"}, {"frequency_cm-1": 250, "symmetry": "Bu (⊥ b)", "relative_intensity": 0, "raman_active": false, "kinetic_energy": "F 77%", "motion": "shifts HF groups"}, {"frequency_cm-1": 281, "symmetry": "Bg", "relative_intensity": null, "raman_active": true, "kinetic_energy": "F 99%"}, {"frequency_cm-1": 284, "symmetry": "Ag", "relative_intensity": null, "raman_active": true, "kinetic_energy": "F 90%"}, {"frequency_cm-1": 305, "symmetry": "Bu (⊥ b)", "relative_intensity": 0, "raman_active": false, "kinetic_energy": "F 85%"}, {"frequency_cm-1": 312, "symmetry": "Ag", "relative_intensity": null, "raman_active": true, "kinetic_energy": "F 95%"}, {"frequency_cm-1": 313, "symmetry": "Au (∥ b)", "relative_intensity": 0, "raman_active": false, "kinetic_energy": "F 77%, Cr 22%"}, {"frequency_cm-1": 324, "symmetry": "Ag", "relative_intensity": null, "raman_active": true, "kinetic_energy": "F 97%"}, {"frequency_cm-1": 375, "symmetry": "Bu (⊥ b)", "relative_intensity": 0, "raman_active": false, "kinetic_energy": "F 77%, Cr 21%"}, {"frequency_cm-1": 484, "symmetry": "Ag", "relative_intensity": null, "raman_active": true, "kinetic_energy": "F 99%", "motion": "stretches Cr–F"}, {"frequency_cm-1": 508, "symmetry": "Bu (⊥ b)", "relative_intensity": 18, "raman_active": false, "kinetic_energy": "Cr 50%, F 43%", "motion": "stretches Cr–F"}, {"frequency_cm-1": 513, "symmetry": "Bg", "relative_intensity": null, "raman_active": true, "kinetic_energy": "F 98%", "motion": "stretches Cr–F"}, {"frequency_cm-1": 603, "symmetry": "Au (∥ b)", "relative_intensity": 15, "raman_active": false, "kinetic_energy": "F 55%, Cr 43%", "motion": "stretches Cr–F"}, {"frequency_cm-1": 616, "symmetry": "Bu (⊥ b)", "relative_intensity": 12, "raman_active": false, "kinetic_energy": "F 55%, Cr 44%", "motion": "stretches Cr–F"}, {"frequency_cm-1": 618, "symmetry": "Ag", "relative_intensity": null, "raman_active": true, "kinetic_energy": "F 100%", "motion": "stretches Cr–F"}, {"frequency_cm-1": 760, "symmetry": "Bu (⊥ b)", "relative_intensity": 9, "raman_active": false, "kinetic_energy": "H 90%", "motion": "turns HF groups"}, {"frequency_cm-1": 860, "symmetry": "Bg", "relative_intensity": null, "raman_active": true, "kinetic_energy": "H 95%", "motion": "turns HF groups"}, {"frequency_cm-1": 879, "symmetry": "Au (∥ b)", "relative_intensity": 7, "raman_active": false, "kinetic_energy": "H 95%", "motion": "turns HF groups"}, {"frequency_cm-1": 880, "symmetry": "Ag", "relative_intensity": null, "raman_active": true, "kinetic_energy": "H 96%", "motion": "turns HF groups"}, {"frequency_cm-1": 3179, "symmetry": "Bu (⊥ b)", "relative_intensity": 100, "raman_active": false, "kinetic_energy": "H 94%", "motion": "stretches H–F"}, {"frequency_cm-1": 3200, "symmetry": "Ag", "relative_intensity": null, "raman_active": true, "kinetic_energy": "H 95%", "motion": "stretches H–F"}]}, "ground_state": {"method": "r²SCAN+U", "program": "dft", "energy_above_hull_meV_per_atom": 0, "magnetic_order": "ferromagnetic", "kind_of_order_is_decided_in_this_method": false}, "notes_on_the_results": {"notes": ["The Born charges, as means over directions and each element's atoms, are 1.16 for Na, 3.80 for Cr, 0.86 for H and −0.98 for F. A line's dipole needn't follow from the mean Born charges, since their principal values run from 0.46 to 1.62 for H and from −2.07 to −0.56 for F.", "A proton lies in a short hydrogen bond, which harmonic vibrations describe poorly.", "The remaining notes are on the crystal's structure and ground state.", "The magnetic order is undecided, since the lowest states are too close to rank with confidence.", "The gap depends on the order: in r²SCAN+U and on the same k-points, another state, with opposed spins and no net moment, has a gap that is 0.07 eV wider."]}, "run_times": {"this_property": ["r²SCAN+U finite-difference Γ-point phonons with their ground state (13 atoms, 160 k-points, spin-polarised): 3.9 min on 16 vCPUs (AMD EPYC).", "r²SCAN+U single point with Berry-phase polarisation, 24 runs (13 atoms, 7×7×7 k-mesh, spin-polarised): 12 to 36 s each on 16 vCPUs (AMD EPYC), summing to 11 min.", "HSE06 single point (13 atoms, 60 k-points, spin-polarised): 3.7 min on 16 vCPUs (AMD EPYC).", "HSE06 DFPT permittivity and Born charges with their ground state (13 atoms, 60 k-points, further k-points of its own for the field's response, spin-polarised): 2.3 min on 32 vCPUs (AMD EPYC).", "Together these used 6.1 vCPU-hours."]}}